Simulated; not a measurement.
{"formula": "La3Zn2Si2", "space_group": "C2/m", "property": "electric field gradients and quadrupole couplings", "method": {"name": "r²SCAN", "program": "dft", "known_error": "In our tests on 74 crystals, 83 quadrupole couplings of various elements lay typically 10% from the measured ones, and within 25% four times in five, though small ones can be far off."}, "notes": ["The gradients are for atoms at rest. Vzz is the tensor's principal value of largest size. A coupling is the size of eQVzz/h, for the isotope's tabulated quadrupole moment Q (Stone, IAEA, INDC(NDS)-0833, 2021). A site's number counts its element's sites in the structure's order."], "caution": "Some of these results are doubtful; see the notes after them.", "structure": {"cell": {"a": 11.162, "b": 4.533, "c": 7.072, "beta": 108.39}, "sites": [["La", "2a", 0, 0, 0], ["La", "4i", 0.1773, 0, 0.6013], ["Zn", "4i", 0.2945, 0, 0.0803], ["Si", "4i", 0.4899, 0, 0.6676]], "relaxed_in": "r²SCAN", "starting_structure": "a calculated one from the Alexandria database"}, "values": {"sites": {"La1": {"Vzz_1e21_V_per_m2": 4.82, "asymmetry": 0.75, "Vzz_axis": "along b", "isotope": "139La", "quadrupole_coupling_size_MHz": 24.0, "highest_NQR_line_MHz": 4.84}, "La2": {"Vzz_1e21_V_per_m2": -13.9, "asymmetry": 0.81, "Vzz_axis": "at 60° to its shortest bond (to Zn)", "isotope": "139La", "quadrupole_coupling_size_MHz": 69.4, "highest_NQR_line_MHz": 13.8}, "Zn": {"Vzz_1e21_V_per_m2": 5.17, "asymmetry": 0.06, "isotope": "67Zn", "quadrupole_coupling_size_MHz": 15.2, "highest_NQR_line_MHz": 4.57}, "Si": {"Vzz_1e21_V_per_m2": 2.5, "asymmetry": 0.85}}}, "ground_state": {"method": "r²SCAN", "program": "dft", "energy_above_hull_meV_per_atom": 45, "magnetic_order": "none"}, "notes_on_the_results": {"notes": ["At Zn and Si, a coarser mesh of k-points may change the gradient by up to a quarter, or by 0.04 × 10²¹ V/m² where it is small.", "Where the asymmetry is near 1, Vzz's sign and axis say little.", "The remaining notes are on the crystal's structure and ground state.", "The crystal lies 45 meV per atom above another structure of this formula, one built by analogy with a form of La₃Zn₂Ge₂, in space group Immm."]}, "run_times": {"this_property": ["r²SCAN single point with electric field gradients, 2 runs (7 atoms): 27 s (1,280 k-points) and 36 s (2,304 k-points) on 16 vCPUs (Intel Xeon)."]}}